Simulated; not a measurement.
{"formula": "HfTa4Nb2", "space_group": "Ama2", "property": "optical response and colour of a metal", "method": {"name": "r²SCAN", "program": "dft", "known_error": "In our tests on 21 metals, its reflectance near 633 nm missed the measured one by 4 percentage points in the median, but by 19 to 28 in copper, TiN and AuAl₂, and in an earlier test by 38 in VN."}, "notes": ["The spectrum is that of independent particles, without local fields or spin–orbit coupling. The free electrons' damping isn't calculated, but taken as 0.1 eV. The transitions between bands are smeared by 0.1 eV, and their lifetimes, which would smooth peaks and dips, are left out.", "A reflectance is a flat surface's at normal incidence, and the colour is that of its mirror reflection in daylight. They and ε are means over polarisations. The film is free-standing and has that mean ε, and the sunlight is AM1.5G. The sphere is far smaller than the wavelength, and a value for a range is a mean over photon energy.", "The lowest plasmon is taken as the first energy at which ε₁ rises through zero with an ε₂ under 2, or under 5 if that zero is sharp. The strongest peak of energy loss can lie far higher. Over 8 eV ε₁ often grazes zero, so the plasmon can be many eV wide, and another zero could have counted. Its energy hasn't been tested against measurement."], "values": {"unscreened_plasma_energy_of_free_electrons_eV": 2.42, "least_unscreened_plasma_energy_over_polarisations_eV": 2.15, "polarisation_of_plasmon_and_onset": "along a", "lowest_plasmon_eV": 20.93, "interband_onset_eV": null, "reflectance_percent": {"450 nm": 58, "550 nm": 63, "633 nm": 66, "650 nm": 66}, "permittivity_at_633_nm": {"ε1": -9.6, "ε2": 29}, "interband_ε2": {"0.5 eV": 130, "0.75 eV": 88, "1 eV": 67, "1.25 eV": 58, "1.5 eV": 48, "2 eV": 28, "3 eV": 18, "5 eV": 12}, "plasmonic_quality_−ε1/ε2_at_633_nm": 0.33, "colour_CIELAB": {"L*": 83, "a*": 1, "b*": 4, "C*": 4}, "sunlight_absorbed_by_an_opaque_piece_percent": 33, "daylight_through_a_10_nm_film_percent": 17, "width_of_hyperbolic_range_eV": 0.0, "absorption_of_a_small_sphere_in_water_um2_per_um3": {"400 to 700 nm": 12, "700 to 1350 nm": 2.9}, "mean_interband_ε2_from_800_to_2500_nm": 74}, "structure": {"cell": {"a": 5.07, "b": 13.49, "c": 7.722}, "sites": [["Hf", "4b", 0.25, 0.1486, 0], ["Ta", "4b", 0.25, 0.0586, 0.3731], ["Ta", "4b", 0.25, 0.2067, 0.6355], ["Ta", "4b", 0.25, 0.2926, 0.308], ["Ta", "4b", 0.25, 0.4373, 0.5828], ["Nb", "4a", 0, 0, 0.7273], ["Nb", "4b", 0.25, 0.354, 0.9504]], "relaxed_in": "r²SCAN", "starting_structure": "a calculated one from the Alexandria database"}, "ground_state": {"method": "r²SCAN", "program": "dft", "energy_above_hull_meV_per_atom": 86, "magnetic_order": "none"}, "notes_on_the_results": {"notes": ["The free electrons' plasma energy is 2.42 eV (2.8 along a, 2.2 along b and 2.2 along c). The plasmon is given for light polarised along a, where the crystal conducts best. With the transitions between bands, the lowest plasmon lies at 20.93 eV, where that polarisation's ε₁ rises through zero and ε₂, with the free electrons' part, is 0.24.", "For light polarised along a, the ε₂ of the transitions between bands is already over 1 at 0.3 eV, the lowest energy that is looked at, so no onset is given. A clear window, in which it stays under 1 just above the plasmon, is looked for only where the plasmon lies under 5 eV.", "At 633 nm, depending on the polarisation, it reflects 72% along a, 62% along b and 62% along c, a contrast of 10 points.", "The absorption of a small sphere of it in water has no strong, clear peak between 0.5 and 5 eV, but rises to 43 μm² per μm³ by 5 eV. The sphere's plasmon needs ε₁ near −3.5 and a small ε₂.", "From 0.3 eV, the lowest energy that is looked at, to 1.26 eV, ε₁ is negative for one polarisation and positive for another. But to count as hyperbolic it has to be larger in size than ε₂ in both, and no such range is 0.05 eV wide. Within that stretch it comes nearest at 0.30 eV, where ε is −35 + 255i along a, 28 + 184i along b and 38 + 179i along c."]}, "run_times": {"this_property": ["r²SCAN single point with independent-particle optics (14 atoms, 252 k-points, 126-point k-mesh for the optics, 253 bands, k·p interpolation between the k-points): 7.0 min on 4 vCPUs (Intel Xeon)."]}}